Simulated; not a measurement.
{"formula": "Eu3U2O10", "space_group": "C2/m", "property": "band gap", "method": {"name": "HSE06, without phonons or spin–orbit coupling", "program": "dft", "known_error": "We have no test on trivalent europium, whose empty 4f level may set the gap, and in our tests on three chalcogenides of divalent europium, whose gaps start from 4f levels, HSE06 was 1 to 1.5 eV narrower than the measured gap."}, "notes": ["The least direct gap is taken within one spin.", "Spin–orbit coupling, which is left out, may narrow this gap, as it does those of UO₃'s forms by 0.4 to 1.0 eV (Wei et al., 2025).", "Without it, HSE06's gaps for four of those are 0.3 to 1.3 eV wider than the measured ones.", "HSE06 with spin–orbit coupling isn't set up here for magnets.", "Coordinates of k are in the reciprocal axes of the conventional cell.", "The remaining notes are on the crystal's structure and ground state.", "r²SCAN can make the volume of a compound of divalent Eu 5% too small. It also binds trivalent Eu too weakly, by about 0.6 eV for each Eu atom beyond its usual error, in our test against measurement.", "r²SCAN can choose the wrong magnetic order in a metal."], "caution": "Some of these results are doubtful; see the notes after them.", "structure": {"cell": {"a": 11.846, "b": 5.4, "c": 8.38, "beta": 132.75}, "sites": [["Eu", "2a", 0, 0, 0], ["Eu", "4i", 0.3987, 0, 0.5966], ["U", "4i", 0.1953, 0, 0.7936], ["O", "4h", 0, 0.2255, 0.5], ["O", "8j", 0.1087, 0.2468, 0.8922], ["O", "8j", 0.208, 0.2638, 0.2869]], "relaxed_in": "r²SCAN", "starting_structure": "a guess, made by putting other elements into another crystal's structure, and relaxing or resizing it with learned potentials"}, "values": {"band_gap_eV": 1.63, "gap_type": "indirect, but nearly direct", "valence_top_at": "zone-boundary point k = (0.5, 0.5, 0)", "conduction_bottom_at": "zone-boundary point k = (1, 0, 0)", "least_direct_gap_eV": 1.66, "least_direct_gap_at": "zone-boundary point k = (0.5, 0.5, −0.5)", "band_gap_with_spin_orbit_eV": null}, "ground_state": {"method": "r²SCAN", "program": "dft", "energy_above_hull_meV_per_atom": 6, "band_gap_eV": 0.0, "band_gap_with_spin_orbit_eV": 0.0, "magnetic_order": "ferromagnetic"}, "notes_on_the_results": {"notes": ["Both edges belong to the majority spin.", "HSE06's state is the lower of two that were found with the d or f orbitals filled differently, by 8 meV per atom.", "The structure was relaxed as a metal's, since r²SCAN leaves it no gap.", "The remaining notes are on the crystal's structure and ground state.", "Its Eu has a moment of about 6 μB, which marks it as trivalent, or nearly so. The real trivalent ion has no moment in its ground state, since its orbital moment, which is left out here, cancels its spin. r²SCAN also puts its one empty majority-spin 4f level at or just above the Fermi level, which closes any real gap or makes it far too narrow.", "r²SCAN puts europium's filled 4f states too high, which often closes a gap, and then makes its magnetic order unreliable. In that functional the crystal's electrons nearly fill whole bands, so the real one may well be a semiconductor."]}, "run_times": {"this_property": ["HSE06 single point with band energies, 2 runs (15 atoms, 75 k-points, bands at 13 k-points, spin-polarised): 16 to 20 min each on 16 vCPUs (Intel Xeon).", "PBEsol+U single point, 2 runs (15 atoms, 18 k-points, spin-polarised): 45 s to 2.3 min each on 4 vCPUs (Intel Xeon).", "PBEsol+U search for the lowest filling of the orbitals (15 atoms, 18 k-points, spin-polarised, light settings): 8.7 min on 4 vCPUs (Intel Xeon).", "Together these used 10 vCPU-hours."]}}